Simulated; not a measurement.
{"material": "amorphous Si₀.₆Y₀.₄O₁.₅₄N₀.₁₇ on 4H-SiC", "family": "amorphous insulators on GaN and silicon carbide", "design": {"channel": "4H-SiC", "host": "Si", "guest": "Y", "share": 0.4, "nitrogen": 0.1}, "what": "one periodic stack of amorphous Si₀.₆Y₀.₄O₁.₅₄N₀.₁₇ and 4H-SiC(0001), with two interfaces", "formula": "Y16C120H24N8O72Si144", "method": "Quenched from the melt with the learned potential PET-MAD, and partly relaxed in r²SCAN with the channel's inner planes held. The barriers use this stack's line-up, HSE06 edges for the channel, and dielectric-dependent PBE0 edges for the vibrating glass. The channel is two mirrored halves, whose backs are capped with hydrogen and face each other across a gap.", "check_against_measurements": {"summary": "Barriers for holes were compared with 18 photoemission values from three groups, mostly of simple oxides on GaN. A change of insulator within one group's values was 0.63 eV off, against 1.03 eV for predicting no change, but among the metal oxides alone it was hardly better than predicting no change. Barriers for electrons failed the same check (1.6 eV off, no better than no change), and oxynitrides, the interface's own dipole and the other properties are unchecked.", "properties": {"barrier for holes": {"bar": "missed, with an error in a change of 0.63 eV, where 0.5 was allowed and predicting no change gives 1.03", "least_change_taken_as_resolved": "0.65 eV"}}, "failed": {"barrier for electrons": "an error in a change of 1.63 eV, against a bar of 0.50 and 1.60 for predicting no change"}}, "known_limit": "Against 12 measured cases on GaN and SiC, ten of this method's conduction edges were within about 0.8 eV, as often high as low. MgO's was about 3 eV too low, and that of an oxide of Al and Ti 1.5 eV too high. So a change in the barrier for electrons between insulators was no better than predicting none.", "caveats": ["By our own rule, a cell is partly crystallised if its cations' strongest Bragg peak is over half a perfect crystal's. Glassy ones have 0.15 to 0.4 of it, and some lie between.", "The hybrid's gaps of these glasses can miss those of real films by about 2 eV either way. Silica's is 9.9 eV against a measured 8.9 (Afanas'ev and Stesmans, 2000), and MgO's barriers on GaN are 2.3 eV for holes and 0.1 for electrons, against a measured 1.2 and 2.8 (Supardan and colleagues, 2019)."], "against_photoemission": "This very pair wasn't compared. In the check's SiO₂ on 4H-SiC, the insulator's conduction edge over the channel's valence edge is 0.13 eV above one group's measured value, and the barrier for holes is 0.88 eV above one group's measured value. Nitrogen moves the valence edge, and this design may miss by another amount.", "quench_ps": 13.8, "partly_crystallised": false, "strongest_bragg_peak_of_the_cations": 0.206, "barriers_ev": {"electrons": 2.517, "holes": 1.192}, "r2scan_gap_at_one_k_point_ev": 1.376, "largest_force_left_ev_angstrom": 0.085, "structure_from_learned_potential": {"lattice_angstrom": [[9.228, 5.328, 0.0], [-9.228, 5.328, 0.0], [0.0, 0.0, 45.794]], "sites_fractional": [["Si", 0.0012, 0.513, 0.5991], ["Si", 0.1726, 0.8462, 0.5995], ["Si", 0.9972, 0.0006, 0.597], ["Si", 0.1659, 0.3398, 0.5987], ["Si", 0.3302, 0.6613, 0.5998], ["Si", 0.3365, 0.1738, 0.5978], ["Si", 0.5006, 0.505, 0.5956], ["Si", 0.668, 0.8353, 0.5982], ["Si", 0.5038, 0.0018, 0.601], ["Si", 0.6632, 0.3371, 0.5962], ["Si", 0.8341, 0.6708, 0.5999], ["Si", 0.8352, 0.1726, 0.5996], ["C", 0.1708, 0.675, 0.5858], ["C", 0.3399, 0.0076, 0.5855], ["C", 0.1658, 0.1698, 0.5859], ["C", 0.3323, 0.5012, 0.5838], ["C", 0.4983, 0.8323, 0.5867], ["C", 0.4995, 0.3376, 0.5826], ["C", 0.6696, 0.671, 0.5844], ["C", 0.8322, 0.0044, 0.5845], ["C", 0.6668, 0.1698, 0.5856], ["C", 0.8317, 0.5043, 0.5853], ["C", 0.001, 0.8352, 0.5848], ["C", 0.9999, 0.3414, 0.5857], ["Si", 0.1677, 0.6683, 0.544], ["Si", 0.3348, 0.0012, 0.5438], ["Si", 0.1664, 0.1672, 0.5436], ["Si", 0.3327, 0.5002, 0.543], ["Si", 0.4993, 0.8329, 0.5442], ["Si", 0.4997, 0.3336, 0.5423], ["Si", 0.6679, 0.6678, 0.5432], ["Si", 0.8328, 0.0008, 0.5433], ["Si", 0.6664, 0.1667, 0.5438], ["Si", 0.8332, 0.5011, 0.5435], ["Si", 0.0, 0.8331, 0.5435], ["Si", 0.9998, 0.335, 0.5439], ["C", 0.1667, 0.5, 0.5298], ["C", 0.3333, 0.8333, 0.5298], ["C", 0.1667, 1.0, 0.5298], ["C", 0.3333, 0.3333, 0.5298], ["C", 0.5, 0.6667, 0.5298], ["C", 0.5, 0.1667, 0.5298], ["C", 0.6667, 0.5, 0.5298], ["C", 0.8333, 0.8333, 0.5298], ["C", 0.6667, 1.0, 0.5298], ["C", 0.8333, 0.3333, 0.5298], ["C", 0.0, 0.6667, 0.5298], ["C", 0.0, 0.1667, 0.5298], ["Si", 0.1667, 0.5, 0.4885], ["Si", 0.3333, 0.8333, 0.4885], ["Si", 0.1667, 1.0, 0.4885], ["Si", 0.3333, 0.3333, 0.4885], ["Si", 0.5, 0.6667, 0.4885], ["Si", 0.5, 0.1667, 0.4885], ["Si", 0.6667, 0.5, 0.4885], ["Si", 0.8333, 0.8333, 0.4885], ["Si", 0.6667, 1.0, 0.4885], ["Si", 0.8333, 0.3333, 0.4885], ["Si", 0.0, 0.6667, 0.4885], ["Si", 0.0, 0.1667, 0.4885], ["C", 0.1667, 0.6667, 0.4747], ["C", 0.3333, 0.0, 0.4747], ["C", 0.1667, 0.1667, 0.4747], ["C", 0.3333, 0.5, 0.4747], ["C", 0.5, 0.8333, 0.4747], ["C", 0.5, 0.3333, 0.4747], ["C", 0.6667, 0.6667, 0.4747], ["C", 0.8333, 0.0, 0.4747], ["C", 0.6667, 0.1667, 0.4747], ["C", 0.8333, 0.5, 0.4747], ["C", 0.0, 0.8333, 0.4747], ["C", 0.0, 0.3333, 0.4747], ["Si", 0.1667, 0.6667, 0.4335], ["Si", 0.3333, 0.0, 0.4335], ["Si", 0.1667, 0.1667, 0.4335], ["Si", 0.3333, 0.5, 0.4335], ["Si", 0.5, 0.8333, 0.4335], ["Si", 0.5, 0.3333, 0.4335], ["Si", 0.6667, 0.6667, 0.4335], ["Si", 0.8333, 0.0, 0.4335], ["Si", 0.6667, 0.1667, 0.4335], ["Si", 0.8333, 0.5, 0.4335], ["Si", 0.0, 0.8333, 0.4335], ["Si", 0.0, 0.3333, 0.4335], ["C", 1.0, 0.5, 0.4199], ["C", 0.1667, 0.8333, 0.4199], ["C", 0.0, 0.0, 0.4199], ["C", 0.1667, 0.3333, 0.4199], ["C", 0.3333, 0.6667, 0.4199], ["C", 0.3333, 0.1667, 0.4199], ["C", 0.5, 0.5, 0.4199], ["C", 0.6667, 0.8333, 0.4199], ["C", 0.5, 1.0, 0.4199], ["C", 0.6667, 0.3333, 0.4199], ["C", 0.8333, 0.6667, 0.4199], ["C", 0.8333, 0.1667, 0.4199], ["Si", 1.0, 0.5, 0.3785], ["Si", 0.1667, 0.8333, 0.3785], ["Si", 0.0, 0.0, 0.3785], ["Si", 0.1667, 0.3333, 0.3785], ["Si", 0.3333, 0.6667, 0.3785], ["Si", 0.3333, 0.1667, 0.3785], ["Si", 0.5, 0.5, 0.3785], ["Si", 0.6667, 0.8333, 0.3785], ["Si", 0.5, 1.0, 0.3785], ["Si", 0.6667, 0.3333, 0.3785], ["Si", 0.8333, 0.6667, 0.3785], ["Si", 0.8333, 0.1667, 0.3785], ["C", 0.1667, 0.6667, 0.3647], ["C", 0.3333, 0.0, 0.3647], ["C", 0.1667, 0.1667, 0.3647], ["C", 0.3333, 0.5, 0.3647], ["C", 0.5, 0.8333, 0.3647], ["C", 0.5, 0.3333, 0.3647], ["C", 0.6667, 0.6667, 0.3647], ["C", 0.8333, 0.0, 0.3647], ["C", 0.6667, 0.1667, 0.3647], ["C", 0.8333, 0.5, 0.3647], ["C", 0.0, 0.8333, 0.3647], ["C", 0.0, 0.3333, 0.3647], ["H", 0.1667, 0.6667, 0.3414], ["H", 0.3333, 0.0, 0.3414], ["H", 0.1667, 0.1667, 0.3414], ["H", 0.3333, 0.5, 0.3414], ["H", 0.5, 0.8333, 0.3414], ["H", 0.5, 0.3333, 0.3414], ["H", 0.6667, 0.6667, 0.3414], ["H", 0.8333, 0.0, 0.3414], ["H", 0.6667, 0.1667, 0.3414], ["H", 0.8333, 0.5, 0.3414], ["H", 0.0, 0.8333, 0.3414], ["H", 0.0, 0.3333, 0.3414], ["Si", 0.9979, 0.5017, 0.0079], ["Si", 0.1616, 0.8324, 0.999], ["Si", 0.9967, 0.0021, 0.9998], ["Si", 0.1681, 0.3412, 0.9992], ["Si", 0.3386, 0.6707, 0.0017], ["Si", 0.3353, 0.1707, 0.9953], ["Si", 0.5002, 0.5021, 0.0007], ["Si", 0.6677, 0.8396, 0.0007], ["Si", 0.498, 0.0021, 0.9987], ["Si", 0.6653, 0.3295, 0.9995], ["Si", 0.822, 0.6611, 0.998], ["Si", 0.8287, 0.1664, 0.0021], ["C", 0.1673, 0.6684, 0.0137], ["C", 0.3284, 0.0006, 0.0119], ["C", 0.167, 0.1709, 0.011], ["C", 0.3331, 0.5013, 0.0143], ["C", 0.5007, 0.837, 0.0139], ["C", 0.4995, 0.3338, 0.0129], ["C", 0.6652, 0.6703, 0.0138], ["C", 0.8337, 0.0026, 0.0153], ["C", 0.6641, 0.1658, 0.0148], ["C", 0.8311, 0.5014, 0.0136], ["C", 0.9937, 0.8311, 0.0117], ["C", 0.999, 0.3347, 0.0137], ["Si", 0.1675, 0.6679, 0.0558], ["Si", 0.3325, 0.001, 0.0539], ["Si", 0.1677, 0.1677, 0.0539], ["Si", 0.3337, 0.4997, 0.0553], ["Si", 0.5007, 0.8344, 0.0551], ["Si", 0.4991, 0.3323, 0.0543], ["Si", 0.6668, 0.6677, 0.055], ["Si", 0.833, 0.9999, 0.0557], ["Si", 0.6653, 0.1658, 0.0552], ["Si", 0.8321, 0.5004, 0.0557], ["Si", 0.9985, 0.8332, 0.0542], ["Si", 1.0, 0.3328, 0.0559], ["C", 0.1667, 0.5, 0.0686], ["C", 0.3333, 0.8333, 0.0686], ["C", 0.1667, 1.0, 0.0686], ["C", 0.3333, 0.3333, 0.0686], ["C", 0.5, 0.6667, 0.0686], ["C", 0.5, 0.1667, 0.0686], ["C", 0.6667, 0.5, 0.0686], ["C", 0.8333, 0.8333, 0.0686], ["C", 0.6667, 1.0, 0.0686], ["C", 0.8333, 0.3333, 0.0686], ["C", 0.0, 0.6667, 0.0686], ["C", 0.0, 0.1667, 0.0686], ["Si", 0.1667, 0.5, 0.11], ["Si", 0.3333, 0.8333, 0.11], ["Si", 0.1667, 1.0, 0.11], ["Si", 0.3333, 0.3333, 0.11], ["Si", 0.5, 0.6667, 0.11], ["Si", 0.5, 0.1667, 0.11], ["Si", 0.6667, 0.5, 0.11], ["Si", 0.8333, 0.8333, 0.11], ["Si", 0.6667, 1.0, 0.11], ["Si", 0.8333, 0.3333, 0.11], ["Si", 0.0, 0.6667, 0.11], ["Si", 0.0, 0.1667, 0.11], ["C", 0.1667, 0.6667, 0.1237], ["C", 0.3333, 0.0, 0.1237], ["C", 0.1667, 0.1667, 0.1237], ["C", 0.3333, 0.5, 0.1237], ["C", 0.5, 0.8333, 0.1237], ["C", 0.5, 0.3333, 0.1237], ["C", 0.6667, 0.6667, 0.1237], ["C", 0.8333, 0.0, 0.1237], ["C", 0.6667, 0.1667, 0.1237], ["C", 0.8333, 0.5, 0.1237], ["C", 0.0, 0.8333, 0.1237], ["C", 0.0, 0.3333, 0.1237], ["Si", 0.1667, 0.6667, 0.165], ["Si", 0.3333, 0.0, 0.165], ["Si", 0.1667, 0.1667, 0.165], ["Si", 0.3333, 0.5, 0.165], ["Si", 0.5, 0.8333, 0.165], ["Si", 0.5, 0.3333, 0.165], ["Si", 0.6667, 0.6667, 0.165], ["Si", 0.8333, 0.0, 0.165], ["Si", 0.6667, 0.1667, 0.165], ["Si", 0.8333, 0.5, 0.165], ["Si", 0.0, 0.8333, 0.165], ["Si", 0.0, 0.3333, 0.165], ["C", 1.0, 0.5, 0.1786], ["C", 0.1667, 0.8333, 0.1786], ["C", 0.0, 0.0, 0.1786], ["C", 0.1667, 0.3333, 0.1786], ["C", 0.3333, 0.6667, 0.1786], ["C", 0.3333, 0.1667, 0.1786], ["C", 0.5, 0.5, 0.1786], ["C", 0.6667, 0.8333, 0.1786], ["C", 0.5, 1.0, 0.1786], ["C", 0.6667, 0.3333, 0.1786], ["C", 0.8333, 0.6667, 0.1786], ["C", 0.8333, 0.1667, 0.1786], ["Si", 1.0, 0.5, 0.2199], ["Si", 0.1667, 0.8333, 0.2199], ["Si", 0.0, 0.0, 0.2199], ["Si", 0.1667, 0.3333, 0.2199], ["Si", 0.3333, 0.6667, 0.2199], ["Si", 0.3333, 0.1667, 0.2199], ["Si", 0.5, 0.5, 0.2199], ["Si", 0.6667, 0.8333, 0.2199], ["Si", 0.5, 1.0, 0.2199], ["Si", 0.6667, 0.3333, 0.2199], ["Si", 0.8333, 0.6667, 0.2199], ["Si", 0.8333, 0.1667, 0.2199], ["C", 0.1667, 0.6667, 0.2337], ["C", 0.3333, 0.0, 0.2337], ["C", 0.1667, 0.1667, 0.2337], ["C", 0.3333, 0.5, 0.2337], ["C", 0.5, 0.8333, 0.2337], ["C", 0.5, 0.3333, 0.2337], ["C", 0.6667, 0.6667, 0.2337], ["C", 0.8333, 0.0, 0.2337], ["C", 0.6667, 0.1667, 0.2337], ["C", 0.8333, 0.5, 0.2337], ["C", 0.0, 0.8333, 0.2337], ["C", 0.0, 0.3333, 0.2337], ["H", 0.1667, 0.6667, 0.2571], ["H", 0.3333, 0.0, 0.2571], ["H", 0.1667, 0.1667, 0.2571], ["H", 0.3333, 0.5, 0.2571], ["H", 0.5, 0.8333, 0.2571], ["H", 0.5, 0.3333, 0.2571], ["H", 0.6667, 0.6667, 0.2571], ["H", 0.8333, 0.0, 0.2571], ["H", 0.6667, 0.1667, 0.2571], ["H", 0.8333, 0.5, 0.2571], ["H", 0.0, 0.8333, 0.2571], ["H", 0.0, 0.3333, 0.2571], ["N", 0.8418, 0.6858, 0.6388], ["O", 0.01, 0.6592, 0.7595], ["O", 0.1191, 0.0137, 0.9066], ["O", 0.8906, 0.2149, 0.7575], ["O", 0.5202, 0.375, 0.6804], ["O", 0.8024, 0.594, 0.8653], ["O", 0.2137, 0.1025, 0.8341], ["O", 0.8383, 0.1581, 0.9664], ["O", 0.7254, 0.9739, 0.822], ["Y", 0.4139, 0.6874, 0.8118], ["Si", 0.2384, 0.4881, 0.8618], ["O", 0.9755, 0.9838, 0.6328], ["Y", 0.0182, 0.4554, 0.7767], ["O", 0.5887, 0.9963, 0.9035], ["O", 0.1957, 0.3997, 0.7703], ["Si", 0.8342, 0.0161, 0.9524], ["O", 0.3427, 0.1807, 0.9599], ["Si", 0.0921, 0.9312, 0.8344], ["Y", 0.1756, 0.7187, 0.7194], ["O", 0.502, 0.0077, 0.9641], ["N", 0.0507, 0.7487, 0.6827], ["O", 0.3842, 0.1259, 0.8903], ["Si", 0.758, 0.1092, 0.8974], ["Y", 0.6272, 0.4475, 0.7755], ["Si", 0.4657, 0.9246, 0.751], ["O", 0.046, 0.0858, 0.774], ["N", 0.3609, 0.2722, 0.7849], ["O", 0.4702, 0.8376, 0.7215], ["O", 0.9738, 0.6824, 0.9146], ["Si", 0.6343, 0.5509, 0.9412], ["O", 0.8408, 0.5854, 0.8074], ["Si", 0.7503, 0.2216, 0.7427], ["O", 0.2396, 0.4681, 0.8261], ["O", 0.1917, 0.0481, 0.6832], ["Si", 0.2369, 0.8453, 0.7905], ["O", 0.386, 0.653, 0.8635], ["O", 0.1704, 0.3758, 0.9634], ["O", 0.0384, 0.3647, 0.6761], ["Si", 0.4969, 0.3546, 0.6459], ["N", 0.2973, 0.9114, 0.755], ["O", 0.3612, 0.9524, 0.8133], ["O", 0.1641, 0.3504, 0.6342], ["Si", 0.9355, 0.3935, 0.6989], ["O", 0.9346, 0.2612, 0.8146], ["O", 0.8505, 0.9112, 0.6808], ["Y", 0.2425, 0.1193, 0.7448], ["O", 0.7999, 0.9586, 0.7403], ["O", 0.7784, 0.2639, 0.9091], ["O", 0.5045, 0.5168, 0.9653], ["Si", 0.8323, 0.8403, 0.6498], ["O", 0.5027, 0.495, 0.6314], ["Si", 0.7843, 0.1489, 0.8311], ["O", 0.1525, 0.874, 0.8626], ["O", 0.3413, 0.6695, 0.9661], ["Y", 0.6231, 0.7546, 0.7431], ["O", 0.7855, 0.6972, 0.7655], ["Y", 0.8901, 0.8251, 0.8938], ["Y", 0.1393, 0.2384, 0.8123], ["Si", 0.9466, 0.0991, 0.7485], ["O", 0.672, 0.6863, 0.9196], ["O", 0.4823, 0.5693, 0.7768], ["O", 0.2567, 0.8554, 0.9127], ["O", 0.0965, 0.4945, 0.8725], ["Y", 0.5498, 0.1721, 0.9315], ["O", 0.1166, 0.5726, 0.9351], ["Si", 0.1938, 0.907, 0.6702], ["O", 0.6761, 0.6992, 0.8264], ["O", 0.0041, 0.5521, 0.6338], ["O", 0.8441, 0.0385, 0.9173], ["O", 0.5625, 0.4033, 0.9214], ["Si", 0.7654, 0.8675, 0.8404], ["O", 0.3588, 0.2054, 0.6336], ["Si", 0.9413, 0.6214, 0.6592], ["O", 0.6819, 0.8258, 0.6344], ["Y", 0.4584, 0.7933, 0.6735], ["O", 0.294, 0.3985, 0.6791], ["O", 0.7827, 0.6226, 0.9632], ["O", 0.5869, 0.0952, 0.7498], ["O", 0.067, 0.1559, 0.7223], ["O", 0.0319, 0.4817, 0.7265], ["Si", 0.4406, 0.4544, 0.6994], ["O", 0.321, 0.6292, 0.6356], ["Si", 0.7272, 0.5765, 0.834], ["O", 0.2461, 0.3489, 0.8746], ["Si", 0.9307, 0.7142, 0.7817], ["N", 0.0788, 0.8496, 0.8007], ["O", 0.7654, 0.3613, 0.7607], ["Si", 0.2314, 0.9707, 0.8921], ["N", 0.9359, 0.9132, 0.8459], ["Y", 0.0494, 0.137, 0.6753], ["O", 0.6381, 0.3398, 0.6331], ["O", 0.1375, 0.802, 0.964], ["Si", 0.3513, 0.4085, 0.7656], ["Si", 0.1228, 0.7319, 0.932], ["O", 0.5115, 0.8405, 0.7748], ["O", 0.857, 0.4685, 0.6788], ["Si", 0.2093, 0.4762, 0.6626], ["Y", 0.5165, 0.7559, 0.9022], ["O", 0.5896, 0.4227, 0.8252], ["O", 0.8333, 0.1749, 0.6351], ["N", 0.408, 0.3768, 0.7326], ["N", 0.7831, 0.2336, 0.7064], ["O", 0.9725, 0.0029, 0.9639], ["Y", 0.909, 0.4806, 0.8885], ["O", 0.2508, 0.6131, 0.6852], ["O", 0.3372, 0.5258, 0.9196], ["O", 0.8322, 0.1459, 0.8656], ["O", 0.1867, 0.8835, 0.6341], ["O", 0.2154, 0.6806, 0.7946], ["Y", 0.3079, 0.2796, 0.9133], ["Y", 0.4465, 0.1752, 0.8275], ["O", 0.6783, 0.3266, 0.9652], ["O", 0.6889, 0.87, 0.9648], ["O", 0.5209, 0.9998, 0.6368], ["O", 0.5334, 0.6309, 0.6991], ["Y", 0.685, 0.1965, 0.6623], ["Si", 0.2404, 0.5309, 0.9452], ["O", 0.3351, 0.9073, 0.6839], ["O", 0.6998, 0.841, 0.8732], ["O", 0.6606, 0.1911, 0.83]]}, "structure_after_r2scan": {"lattice_angstrom": [[9.228, 5.328, 0.0], [-9.228, 5.328, 0.0], [0.0, 0.0, 45.794]], "sites_fractional": [["Si", 0.003, 0.5065, 0.5983], ["Si", 0.1721, 0.839, 0.5992], ["Si", 0.9962, 0.9958, 0.598], ["Si", 0.1683, 0.3402, 0.5991], ["Si", 0.3377, 0.6688, 0.5983], ["Si", 0.3348, 0.1682, 0.5974], ["Si", 0.4996, 0.501, 0.5965], ["Si", 0.6676, 0.8313, 0.5983], ["Si", 0.5035, 0.9991, 0.5998], ["Si", 0.664, 0.3325, 0.5957], ["Si", 0.8351, 0.6631, 0.5995], ["Si", 0.8331, 0.1692, 0.5996], ["C", 0.1703, 0.6711, 0.585], ["C", 0.3374, 0.0028, 0.5851], ["C", 0.1647, 0.1673, 0.5866], ["C", 0.3339, 0.5004, 0.584], ["C", 0.504, 0.8351, 0.5847], ["C", 0.4991, 0.3344, 0.5828], ["C", 0.6693, 0.6662, 0.5848], ["C", 0.8329, 0.0011, 0.5851], ["C", 0.6669, 0.1673, 0.5846], ["C", 0.833, 0.4991, 0.5846], ["C", 0.0011, 0.8318, 0.585], ["C", 0.001, 0.3368, 0.5857], ["Si", 0.1676, 0.6678, 0.5438], ["Si", 0.3344, 0.0003, 0.5438], ["Si", 0.1659, 0.1666, 0.544], ["Si", 0.3331, 0.5, 0.5433], ["Si", 0.501, 0.8339, 0.5437], ["Si", 0.4996, 0.3332, 0.5425], ["Si", 0.6674, 0.6667, 0.5435], ["Si", 0.8327, 0.0002, 0.5438], ["Si", 0.6665, 0.1662, 0.5435], ["Si", 0.8334, 0.5002, 0.5433], ["Si", 1.0, 0.8326, 0.5438], ["Si", 0.0001, 0.334, 0.544], ["C", 0.1667, 0.5, 0.5298], ["C", 0.3333, 0.8333, 0.5298], ["C", 0.1667, 1.0, 0.5298], ["C", 0.3333, 0.3333, 0.5298], ["C", 0.5, 0.6667, 0.5298], ["C", 0.5, 0.1667, 0.5298], ["C", 0.6667, 0.5, 0.5298], ["C", 0.8333, 0.8333, 0.5298], ["C", 0.6667, 1.0, 0.5298], ["C", 0.8333, 0.3333, 0.5298], ["C", 0.0, 0.6667, 0.5298], ["C", 0.0, 0.1667, 0.5298], ["Si", 0.1667, 0.5, 0.4885], ["Si", 0.3333, 0.8333, 0.4885], ["Si", 0.1667, 1.0, 0.4885], ["Si", 0.3333, 0.3333, 0.4885], ["Si", 0.5, 0.6667, 0.4885], ["Si", 0.5, 0.1667, 0.4885], ["Si", 0.6667, 0.5, 0.4885], ["Si", 0.8333, 0.8333, 0.4885], ["Si", 0.6667, 1.0, 0.4885], ["Si", 0.8333, 0.3333, 0.4885], ["Si", 0.0, 0.6667, 0.4885], ["Si", 0.0, 0.1667, 0.4885], ["C", 0.1667, 0.6667, 0.4747], ["C", 0.3333, 0.0, 0.4747], ["C", 0.1667, 0.1667, 0.4747], ["C", 0.3333, 0.5, 0.4747], ["C", 0.5, 0.8333, 0.4747], ["C", 0.5, 0.3333, 0.4747], ["C", 0.6667, 0.6667, 0.4747], ["C", 0.8333, 0.0, 0.4747], ["C", 0.6667, 0.1667, 0.4747], ["C", 0.8333, 0.5, 0.4747], ["C", 0.0, 0.8333, 0.4747], ["C", 0.0, 0.3333, 0.4747], ["Si", 0.1667, 0.6667, 0.4335], ["Si", 0.3333, 0.0, 0.4335], ["Si", 0.1667, 0.1667, 0.4335], ["Si", 0.3333, 0.5, 0.4335], ["Si", 0.5, 0.8333, 0.4335], ["Si", 0.5, 0.3333, 0.4335], ["Si", 0.6667, 0.6667, 0.4335], ["Si", 0.8333, 0.0, 0.4335], ["Si", 0.6667, 0.1667, 0.4335], ["Si", 0.8333, 0.5, 0.4335], ["Si", 0.0, 0.8333, 0.4335], ["Si", 0.0, 0.3333, 0.4335], ["C", 1.0, 0.5, 0.4199], ["C", 0.1667, 0.8333, 0.4199], ["C", 0.0, 0.0, 0.4199], ["C", 0.1667, 0.3333, 0.4199], ["C", 0.3333, 0.6667, 0.4199], ["C", 0.3333, 0.1667, 0.4199], ["C", 0.5, 0.5, 0.4199], ["C", 0.6667, 0.8333, 0.4199], ["C", 0.5, 1.0, 0.4199], ["C", 0.6667, 0.3333, 0.4199], ["C", 0.8333, 0.6667, 0.4199], ["C", 0.8333, 0.1667, 0.4199], ["Si", 1.0, 0.5, 0.3785], ["Si", 0.1667, 0.8333, 0.3785], ["Si", 0.0, 0.0, 0.3785], ["Si", 0.1667, 0.3333, 0.3785], ["Si", 0.3333, 0.6667, 0.3785], ["Si", 0.3333, 0.1667, 0.3785], ["Si", 0.5, 0.5, 0.3785], ["Si", 0.6667, 0.8333, 0.3785], ["Si", 0.5, 1.0, 0.3785], ["Si", 0.6667, 0.3333, 0.3785], ["Si", 0.8333, 0.6667, 0.3785], ["Si", 0.8333, 0.1667, 0.3785], ["C", 0.1667, 0.6667, 0.3647], ["C", 0.3333, 0.0, 0.3647], ["C", 0.1667, 0.1667, 0.3647], ["C", 0.3333, 0.5, 0.3647], ["C", 0.5, 0.8333, 0.3647], ["C", 0.5, 0.3333, 0.3647], ["C", 0.6667, 0.6667, 0.3647], ["C", 0.8333, 0.0, 0.3647], ["C", 0.6667, 0.1667, 0.3647], ["C", 0.8333, 0.5, 0.3647], ["C", 0.0, 0.8333, 0.3647], ["C", 0.0, 0.3333, 0.3647], ["H", 0.1667, 0.6667, 0.3414], ["H", 0.3333, 0.0, 0.3414], ["H", 0.1667, 0.1667, 0.3414], ["H", 0.3333, 0.5, 0.3414], ["H", 0.5, 0.8333, 0.3414], ["H", 0.5, 0.3333, 0.3414], ["H", 0.6667, 0.6667, 0.3414], ["H", 0.8333, 0.0, 0.3414], ["H", 0.6667, 0.1667, 0.3414], ["H", 0.8333, 0.5, 0.3414], ["H", 0.0, 0.8333, 0.3414], ["H", 0.0, 0.3333, 0.3414], ["Si", 0.9978, 0.4992, 0.0075], ["Si", 0.1612, 0.8287, 0.9992], ["Si", 0.997, 0.9994, 0.9999], ["Si", 0.1679, 0.3371, 0.9996], ["Si", 0.3381, 0.6669, 0.0015], ["Si", 0.3344, 0.1669, 0.9958], ["Si", 0.5, 0.499, 0.0007], ["Si", 0.6675, 0.8362, 0.0006], ["Si", 0.4975, 0.9985, 0.9988], ["Si", 0.6658, 0.3265, 0.9993], ["Si", 0.8217, 0.6577, 0.9981], ["Si", 0.8283, 0.1633, 0.0017], ["C", 0.1676, 0.6657, 0.0139], ["C", 0.3282, 0.9973, 0.0121], ["C", 0.1666, 0.1678, 0.0115], ["C", 0.333, 0.4984, 0.0145], ["C", 0.5003, 0.8338, 0.0138], ["C", 0.4998, 0.3313, 0.0129], ["C", 0.6649, 0.6676, 0.0138], ["C", 0.8335, 0.0, 0.0153], ["C", 0.664, 0.1629, 0.0147], ["C", 0.8312, 0.4986, 0.0138], ["C", 0.9939, 0.8287, 0.0118], ["C", 0.9985, 0.332, 0.0137], ["Si", 0.1674, 0.6672, 0.0558], ["Si", 0.3324, 0.0003, 0.0538], ["Si", 0.1676, 0.1672, 0.0539], ["Si", 0.3339, 0.4993, 0.0552], ["Si", 0.5007, 0.8337, 0.0549], ["Si", 0.4993, 0.3318, 0.0541], ["Si", 0.6667, 0.6674, 0.0548], ["Si", 0.8328, 0.9994, 0.0555], ["Si", 0.6653, 0.1652, 0.055], ["Si", 0.8323, 0.4999, 0.0556], ["Si", 0.9983, 0.8327, 0.0541], ["Si", 0.9996, 0.3325, 0.0558], ["C", 0.1667, 0.5, 0.0686], ["C", 0.3333, 0.8333, 0.0686], ["C", 0.1667, 1.0, 0.0686], ["C", 0.3333, 0.3333, 0.0686], ["C", 0.5, 0.6667, 0.0686], ["C", 0.5, 0.1667, 0.0686], ["C", 0.6667, 0.5, 0.0686], ["C", 0.8333, 0.8333, 0.0686], ["C", 0.6667, 1.0, 0.0686], ["C", 0.8333, 0.3333, 0.0686], ["C", 0.0, 0.6667, 0.0686], ["C", 0.0, 0.1667, 0.0686], ["Si", 0.1667, 0.5, 0.11], ["Si", 0.3333, 0.8333, 0.11], ["Si", 0.1667, 1.0, 0.11], ["Si", 0.3333, 0.3333, 0.11], ["Si", 0.5, 0.6667, 0.11], ["Si", 0.5, 0.1667, 0.11], ["Si", 0.6667, 0.5, 0.11], ["Si", 0.8333, 0.8333, 0.11], ["Si", 0.6667, 1.0, 0.11], ["Si", 0.8333, 0.3333, 0.11], ["Si", 0.0, 0.6667, 0.11], ["Si", 0.0, 0.1667, 0.11], ["C", 0.1667, 0.6667, 0.1237], ["C", 0.3333, 0.0, 0.1237], ["C", 0.1667, 0.1667, 0.1237], ["C", 0.3333, 0.5, 0.1237], ["C", 0.5, 0.8333, 0.1237], ["C", 0.5, 0.3333, 0.1237], ["C", 0.6667, 0.6667, 0.1237], ["C", 0.8333, 0.0, 0.1237], ["C", 0.6667, 0.1667, 0.1237], ["C", 0.8333, 0.5, 0.1237], ["C", 0.0, 0.8333, 0.1237], ["C", 0.0, 0.3333, 0.1237], ["Si", 0.1667, 0.6667, 0.165], ["Si", 0.3333, 0.0, 0.165], ["Si", 0.1667, 0.1667, 0.165], ["Si", 0.3333, 0.5, 0.165], ["Si", 0.5, 0.8333, 0.165], ["Si", 0.5, 0.3333, 0.165], ["Si", 0.6667, 0.6667, 0.165], ["Si", 0.8333, 0.0, 0.165], ["Si", 0.6667, 0.1667, 0.165], ["Si", 0.8333, 0.5, 0.165], ["Si", 0.0, 0.8333, 0.165], ["Si", 0.0, 0.3333, 0.165], ["C", 1.0, 0.5, 0.1786], ["C", 0.1667, 0.8333, 0.1786], ["C", 0.0, 0.0, 0.1786], ["C", 0.1667, 0.3333, 0.1786], ["C", 0.3333, 0.6667, 0.1786], ["C", 0.3333, 0.1667, 0.1786], ["C", 0.5, 0.5, 0.1786], ["C", 0.6667, 0.8333, 0.1786], ["C", 0.5, 1.0, 0.1786], ["C", 0.6667, 0.3333, 0.1786], ["C", 0.8333, 0.6667, 0.1786], ["C", 0.8333, 0.1667, 0.1786], ["Si", 1.0, 0.5, 0.2199], ["Si", 0.1667, 0.8333, 0.2199], ["Si", 0.0, 0.0, 0.2199], ["Si", 0.1667, 0.3333, 0.2199], ["Si", 0.3333, 0.6667, 0.2199], ["Si", 0.3333, 0.1667, 0.2199], ["Si", 0.5, 0.5, 0.2199], ["Si", 0.6667, 0.8333, 0.2199], ["Si", 0.5, 1.0, 0.2199], ["Si", 0.6667, 0.3333, 0.2199], ["Si", 0.8333, 0.6667, 0.2199], ["Si", 0.8333, 0.1667, 0.2199], ["C", 0.1667, 0.6667, 0.2337], ["C", 0.3333, 0.0, 0.2337], ["C", 0.1667, 0.1667, 0.2337], ["C", 0.3333, 0.5, 0.2337], ["C", 0.5, 0.8333, 0.2337], ["C", 0.5, 0.3333, 0.2337], ["C", 0.6667, 0.6667, 0.2337], ["C", 0.8333, 0.0, 0.2337], ["C", 0.6667, 0.1667, 0.2337], ["C", 0.8333, 0.5, 0.2337], ["C", 0.0, 0.8333, 0.2337], ["C", 0.0, 0.3333, 0.2337], ["H", 0.1667, 0.6667, 0.2571], ["H", 0.3333, 0.0, 0.2571], ["H", 0.1667, 0.1667, 0.2571], ["H", 0.3333, 0.5, 0.2571], ["H", 0.5, 0.8333, 0.2571], ["H", 0.5, 0.3333, 0.2571], ["H", 0.6667, 0.6667, 0.2571], ["H", 0.8333, 0.0, 0.2571], ["H", 0.6667, 0.1667, 0.2571], ["H", 0.8333, 0.5, 0.2571], ["H", 0.0, 0.8333, 0.2571], ["H", 0.0, 0.3333, 0.2571], ["N", 0.8411, 0.666, 0.6386], ["O", 0.008, 0.6164, 0.7612], ["O", 0.1178, 0.992, 0.9071], ["O", 0.8882, 0.1732, 0.757], ["O", 0.516, 0.3397, 0.68], ["O", 0.8012, 0.5714, 0.8669], ["O", 0.2129, 0.0672, 0.8352], ["O", 0.8377, 0.1522, 0.966], ["O", 0.7316, 0.9486, 0.8209], ["Y", 0.4136, 0.6433, 0.8122], ["Si", 0.2343, 0.4592, 0.8626], ["O", 0.9693, 0.9673, 0.634], ["Y", 0.0193, 0.4145, 0.7774], ["O", 0.5875, 0.9782, 0.9029], ["O", 0.195, 0.3534, 0.7713], ["Si", 0.8349, 0.01, 0.9523], ["O", 0.3392, 0.1726, 0.9605], ["Si", 0.0908, 0.8965, 0.8351], ["Y", 0.1747, 0.6791, 0.7194], ["O", 0.5008, 0.0009, 0.9642], ["N", 0.051, 0.7129, 0.6829], ["O", 0.3834, 0.1054, 0.8916], ["Si", 0.7559, 0.0918, 0.8966], ["Y", 0.6293, 0.4071, 0.7778], ["Si", 0.4608, 0.8784, 0.752], ["O", 0.0346, 0.0412, 0.7788], ["N", 0.3613, 0.2295, 0.7873], ["O", 0.4581, 0.7876, 0.7226], ["O", 0.9735, 0.6688, 0.9157], ["Si", 0.6327, 0.5392, 0.9415], ["O", 0.8376, 0.5502, 0.8096], ["Si", 0.7436, 0.1786, 0.7442], ["O", 0.2347, 0.4312, 0.8272], ["O", 0.1974, 0.0096, 0.6845], ["Si", 0.2348, 0.8025, 0.792], ["O", 0.3844, 0.6216, 0.8633], ["O", 0.1702, 0.3666, 0.9638], ["O", 0.0192, 0.3014, 0.6799], ["Si", 0.4962, 0.3401, 0.6453], ["N", 0.2936, 0.8669, 0.7563], ["O", 0.3577, 0.9138, 0.8145], ["O", 0.1742, 0.3586, 0.6347], ["Si", 0.92, 0.3514, 0.6999], ["O", 0.9349, 0.2333, 0.8142], ["O", 0.8412, 0.8686, 0.6822], ["Y", 0.2364, 0.0662, 0.7501], ["O", 0.7926, 0.9111, 0.7433], ["O", 0.7765, 0.2468, 0.9082], ["O", 0.5036, 0.5096, 0.9653], ["Si", 0.8271, 0.816, 0.6496], ["O", 0.5001, 0.4833, 0.6327], ["Si", 0.7839, 0.1208, 0.8301], ["O", 0.1516, 0.8452, 0.8642], ["O", 0.3403, 0.6605, 0.966], ["Y", 0.6154, 0.7061, 0.7437], ["O", 0.7831, 0.6524, 0.7661], ["Y", 0.8888, 0.8071, 0.8942], ["Y", 0.1353, 0.2016, 0.8149], ["Si", 0.9388, 0.0502, 0.7522], ["O", 0.6713, 0.6734, 0.9197], ["O", 0.4809, 0.5231, 0.7772], ["O", 0.2589, 0.8368, 0.9138], ["O", 0.0954, 0.4713, 0.873], ["Y", 0.5537, 0.1623, 0.9314], ["O", 0.1129, 0.5578, 0.9361], ["Si", 0.1955, 0.8695, 0.6702], ["O", 0.6749, 0.6698, 0.8267], ["O", 0.0013, 0.5316, 0.6333], ["O", 0.8449, 0.0276, 0.9172], ["O", 0.5604, 0.3901, 0.922], ["Si", 0.7665, 0.8401, 0.8397], ["O", 0.3552, 0.1943, 0.6333], ["Si", 0.9371, 0.5924, 0.6591], ["O", 0.6819, 0.8145, 0.6347], ["Y", 0.4572, 0.7532, 0.6727], ["O", 0.2735, 0.3341, 0.6829], ["O", 0.7813, 0.6147, 0.9636], ["O", 0.5837, 0.0483, 0.7518], ["O", 0.0624, 0.0972, 0.7267], ["O", 0.0255, 0.4436, 0.726], ["Si", 0.4294, 0.4006, 0.7017], ["O", 0.3542, 0.6683, 0.6326], ["Si", 0.7238, 0.5463, 0.8355], ["O", 0.2366, 0.3194, 0.8764], ["Si", 0.9289, 0.6732, 0.7829], ["N", 0.0778, 0.8101, 0.8017], ["O", 0.7635, 0.318, 0.763], ["Si", 0.231, 0.9495, 0.8928], ["N", 0.9362, 0.885, 0.8458], ["Y", 0.0457, 0.0825, 0.6808], ["O", 0.6386, 0.3308, 0.6324], ["O", 0.1347, 0.7922, 0.9645], ["Si", 0.3499, 0.3608, 0.7669], ["Si", 0.1221, 0.7184, 0.9331], ["O", 0.5076, 0.7942, 0.7755], ["O", 0.8546, 0.4337, 0.678], ["Si", 0.1858, 0.4101, 0.6686], ["Y", 0.5147, 0.7377, 0.901], ["O", 0.5863, 0.3911, 0.8278], ["O", 0.8241, 0.1719, 0.6347], ["N", 0.4023, 0.3212, 0.7343], ["N", 0.7642, 0.1982, 0.7077], ["O", 0.9746, 0.0006, 0.9641], ["Y", 0.9144, 0.467, 0.8899], ["O", 0.2433, 0.5645, 0.6832], ["O", 0.3355, 0.5135, 0.9195], ["O", 0.8293, 0.1232, 0.8649], ["O", 0.1835, 0.8631, 0.6343], ["O", 0.2145, 0.639, 0.7959], ["Y", 0.3061, 0.2587, 0.9145], ["Y", 0.4433, 0.1389, 0.8278], ["O", 0.6805, 0.321, 0.9651], ["O", 0.6906, 0.8646, 0.9648], ["O", 0.5166, 0.9989, 0.6352], ["O", 0.5155, 0.5761, 0.7011], ["Y", 0.6678, 0.1761, 0.6627], ["Si", 0.241, 0.5201, 0.9453], ["O", 0.3344, 0.8635, 0.6832], ["O", 0.6996, 0.8202, 0.8724], ["O", 0.6578, 0.1585, 0.8278]]}, "definitions": "The barrier for holes is the channel's valence edge less the insulator's, and that for electrons is the insulator's conduction edge less the channel's. By our own rule, the glass's valence edge passes over one filled level for every 20 anions, which in oxides usually puts it 0.2 to 0.7 eV under the highest, and with nitrogen can put it further. Its conduction edge passes over up to as many empty levels that are spread over fewer than ten atoms.", "run_times": ["r²SCAN and HSE06 on the channel's crystal (8 atoms): 8 s on 16 vCPUs (Intel Xeon).", "melt, quench and vibrations of the glass with PET-MAD, 6 runs (109 atoms): 1,923 to 4,652 s each on 4 vCPUs (AMD EPYC).", "r²SCAN relaxation of the glass in the DFT code, 6 runs (109 atoms): 134 to 422 s each on 16 vCPUs (AMD EPYC, Intel Xeon).", "levels of the glass in the DFT code, once with HSE06 and twice with dielectric-dependent PBE0, 6 runs (109 atoms): 212 to 875 s each on 16 vCPUs (AMD EPYC, Intel Xeon).", "melt and quench of the insulator on the channel with PET-MAD, 10 runs (288 atoms): 916 to 1,949 s each on 16 vCPUs (AMD EPYC, Intel Xeon).", "r²SCAN relaxation of the stack in the DFT code, 10 runs (384 atoms): 210 to 417 s each on 16 vCPUs (AMD EPYC, Intel Xeon)."]}